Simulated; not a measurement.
{"formula": "ZnPdF5", "space_group": "C2/c", "property": "Bader charges", "method": {"name": "r²SCAN, with Bader's analysis of the density", "program": "our DFT code", "known_error": "In our tests on over 100 crystals, our DFT code's and VASP's mean charges of an element differed by 0.01 e in the median, and by about 0.3 e at most, in perchlorates, where our DFT code's match a calculation with all the electrons."}, "notes": ["A Bader charge is not an oxidation state: in a salt it's usually smaller, and in an alloy it also counts how the atoms share the space.", "Our own script averages the atoms' charges, and gives any maximum of the density on a bond between two like atoms of a non-metal or metalloid to those atoms.", "The remaining notes are on the crystal's structure and ground state.", "r²SCAN can choose the wrong magnetic order, or give one to a crystal that really has none."], "caution": "The crystal's structure or ground state is in some doubt; see the notes after the results.", "values": {"mean_charges_e": {"Zn": 1.52, "Pd": 1.62, "F": -0.63}, "mean_basin_volumes_Å3": {"Zn": 9.9, "Pd": 12.8, "F": 14.6}}, "structure": {"cell": {"a": 8.076, "b": 6.498, "c": 8.083, "beta": 115.07}, "sites": [["Zn", "4e", 0, 0.1062, 0.25], ["Pd", "4c", 0.25, 0.25, 0], ["F", "4e", 0, 0.7865, 0.25], ["F", "8f", 0.1148, 0.2985, 0.1477], ["F", "8f", 0.1994, 0.0442, 0.4941]], "relaxed_in": "r²SCAN", "starting_structure": "a calculated one from the Alexandria database"}, "ground_state": {"method": "r²SCAN", "program": "our DFT code", "energy_above_hull_meV_per_atom": 70, "magnetic_order": "antiferromagnetic"}, "notes_on_the_results": {"notes": ["The remaining notes are on the crystal's structure and ground state.", "Another structure of this formula, one built by analogy with a form of ZnNiF₅, in space group P-1, lies 10 meV per atom below the crystal.", "Without a U, the gap in r²SCAN of a compound with moments on an open d shell can be several times too narrow."]}, "run_times": {"this_property": ["Our DFT code, r²SCAN single point with Bader charges (14 atoms, 192 k-points, spin-polarised): 34 s on 16 vCPUs (AMD EPYC)."]}}